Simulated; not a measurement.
{"formula": "UO2F2", "space_group": "R-3m", "property": "phonon spectrum", "method": {"name": "harmonic phonons by finite displacements in r²SCAN+rVV10", "program": "Our DFT code for the forces and phonopy 4.13 for the interpolation, with our own scripts for the force constants and sums", "known_error": "In our tests of r²SCAN, 11 of 136 crystals with a measured structure had an imaginary mode, and in 7 crystals whose lowest mode was at 20i to 73i cm⁻¹, VASP's lay within 9 cm⁻¹ of it."}, "notes": ["The LO–TO splitting is from Born charges and ε∞ found by perturbation theory in our DFT code with r²SCAN.", "The optical frequencies at Γ are without the shift of the longitudinal modes.", "The zone's boundary is listed only where a wave doubles the cell.", "A negative frequency is an imaginary one.", "Wavevectors q are in the reciprocal axes of the conventional cell.", "The vibrations are calculated without spin–orbit coupling, which can shift them with such heavy atoms.", "The remaining notes are on the crystal's structure and ground state.", "Where empty 5f levels set the gap, that in r²SCAN+rVV10 can be far narrower than a hybrid functional's, and we haven't tested it against measurement.", "With spin–orbit coupling a gap in r²SCAN+rVV10 is usually too narrow, so it needn't be nearer the real one than the gap without."], "caution": "Some of these results are doubtful; see the notes after them.", "values": {"has_imaginary_modes": null, "highest_frequency_cm-1": 1054, "optical_frequencies_at_gamma_cm-1": [90, 197, 197, 212, 218, 218, 246, 246, 441, 441, 938, 968], "highest_longitudinal_frequency_at_gamma_cm-1": 1054, "frequencies_at_zone_boundary_cm-1": {"q = (0, 0, 3/2)": [37, 38, 38, 89, 144, 144, 216, 244, 244, 255, 255, 441, 441, 935, 1054], "q = (1/2, 0, 1/2)": [51, 51, 77, 148, 150, 204, 214, 229, 236, 264, 309, 431, 456, 922, 986], "q = (0, 1/2, 1)": [60, 89, 90, 137, 138, 148, 236, 245, 248, 258, 306, 431, 446, 915, 1009]}, "dispersion_cm-1": {"(ζ, 0, 0)": {"ζ = 0": [0, 0, 0, 90, 197, 197, 212, 218, 223, 246, 423, 441, 441, 938, 968], "ζ = 3/8*": [49, 73, 87, 135, 143, 183, 231, 233, 239, 256, 324, 432, 458, 925, 982], "ζ = 5/8*": [-14, 73, 86, 141, 145, 173, 228, 236, 239, 262, 320, 432, 445, 918, 1007], "ζ = 3/4": [8, 57, 100, 115, 134, 168, 225, 240, 242, 258, 333, 432, 436, 922, 1025], "ζ = 9/8*": [29, 45, 65, 96, 147, 154, 220, 243, 246, 253, 291, 434, 439, 930, 1044], "ζ = 3/2": [60, 89, 90, 137, 138, 148, 236, 245, 248, 258, 306, 431, 446, 915, 1009]}, "(ζ, ζ, 0)": {"ζ = 0": [0, 0, 0, 90, 197, 197, 212, 218, 223, 246, 423, 441, 441, 938, 968], "ζ = 1/6*": [39, 66, 111, 117, 129, 195, 219, 231, 239, 248, 369, 407, 471, 929, 976], "ζ = 1/4": [55, 81, 103, 116, 135, 205, 216, 222, 236, 262, 343, 375, 486, 922, 985], "ζ = 1/3*": [59, 74, 106, 123, 130, 205, 208, 222, 239, 265, 347, 348, 491, 918, 996], "ζ = 1/2": [60, 89, 90, 137, 138, 148, 236, 245, 248, 258, 306, 431, 446, 915, 1009]}, "(0, 0, ζ)": {"ζ = 0": [0, 0, 0, 90, 197, 197, 217, 218, 218, 246, 246, 441, 441, 938, 1054], "ζ = 3/8*": [12, 12, 13, 90, 184, 184, 217, 228, 228, 246, 246, 441, 441, 938, 1054], "ζ = 3/4": [25, 25, 25, 90, 165, 165, 217, 240, 240, 247, 247, 441, 441, 937, 1054], "ζ = 9/8*": [34, 34, 34, 90, 150, 150, 216, 243, 243, 252, 252, 441, 441, 936, 1054], "ζ = 3/2": [37, 38, 38, 89, 144, 144, 216, 244, 244, 255, 255, 441, 441, 935, 1054]}}, "density_of_states": {"bin_width_cm-1": 100, "percent_of_modes": [18, 21, 28, 8, 11, 0, 0, 0, 0, 10, 4], "percent_imaginary": 0.1}, "mean_frequency_cm-1": null, "zero_point_energy_meV_per_atom": null, "vibrational_entropy_J_per_K_mol_atoms": null, "isochoric_heat_capacity_J_per_K_mol_atoms": null}, "structure": {"cell": {"a": 4.208, "c": 14.994}, "sites": [["U", "3a", 0, 0, 0], ["O", "6c", 0, 0, 0.1166], ["F", "6c", 0, 0, 0.3361]], "relaxed_in": "r²SCAN+rVV10", "starting_structure": "a calculated one from the Materials Project"}, "ground_state": {"method": "r²SCAN+rVV10", "program": "our DFT code", "energy_above_hull_meV_per_atom": 0, "magnetic_order": "none"}, "notes_on_the_results": {"notes": ["The force constants are from frozen waves at 13 distinct wavevectors, on a superlattice that is at least 16 Å across. One more wave was calculated, where the interpolation was imaginary. One further wave was calculated apart, and the interpolation doesn't use it.", "It isn't settled whether any mode is imaginary. The lowest calculated mode is 11i cm⁻¹ at q = (1/3, 0, 4/3). That mode's stiffness is within the calculation's noise of zero. It has 53% of its kinetic energy on U, 26% on O and 21% on F, and moves the atoms mostly along c. O moves furthest.", "The sums over the modes don't count as values, since they need every mode to be real, which is in doubt. With every imaginary mode, which is 0.1% of all, taken as a real one of the same size, the sums over the zone give a mean frequency of 315 cm⁻¹, a zero-point energy of 58.5 meV per atom, and at 298 K an entropy of 26.9 and a heat capacity of 20.1 J/(K·mol of atoms). The lowest gap in the spectrum runs from 491 to 915 cm⁻¹.", "The dispersion's lines are in the reciprocal axes of the conventional cell, and run from Γ up to the wave that doubles the primitive cell. A point with * is interpolated, which is least sure for the lowest branches, and can make a real mode imaginary. At ζ = 0 the longitudinal modes have their shift for that direction. A mode with * that lies below the lowest calculated one may be the interpolation's own error. Here the interpolation may well make the lowest modes too soft.", "The remaining notes are on the crystal's structure and ground state.", "Learned potentials relaxed some other structures of this formula and put them higher, and DFT didn't calculate them, so one may still be lower."]}, "run_times": {"this_property": ["Our DFT code, r²SCAN+rVV10 single point, 25 runs: from 32 s (5 atoms, 256 k-points) to 3.8 min (10 atoms, 128 k-points) on 4 vCPUs (AMD EPYC), summing to 60 min.", "Our DFT code, r²SCAN+rVV10 single point, 59 runs: from 77 s (20 atoms, 64 k-points) to 3.1 min (30 atoms, 40 k-points) on 16 vCPUs, summing to 1.9 h.", "Our DFT code, r²SCAN DFPT permittivity and Born charges with their ground state (5 atoms, 196 k-points): 33 s on 4 vCPUs (AMD EPYC).", "phonopy, phonon spectrum and thermal properties from given force constants (5 atoms): 2 s on 4 vCPUs (AMD EPYC).", "phonopy, phonon density of states from given force constants (5 atoms): 2 s on 4 vCPUs (AMD EPYC).", "phonopy, phonon dispersion from given force constants (5 atoms): 1 s on 4 vCPUs (AMD EPYC).", "Together these used 35 vCPU-hours."]}}